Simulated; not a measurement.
{"formula": "Eu2LuS3", "space_group": "P-3m1", "property": "orbital make-up of the electronic states", "method": {"name": "r²SCAN, with Löwdin's projections of the states", "program": "our DFT code", "known_error": "In our tests on 61 crystals, our DFT code and VASP agreed within 0.05 eV on a centre and 1 point on a share nine times in ten, but another choice of orbitals often changes a share by 10 to 60% of itself, and typically moves a centre by 0.1 eV, or by 0.3 for an early metal's d and 0.7 for a metal's p."}, "notes": ["Our DFT code projects the states on free atoms' orbitals, made orthogonal by Löwdin's method, and our own script averages over energy, so counts and shares are approximate.", "A shell's centre is the mean energy of the middle 80% of its filled states, over all its element's atoms, and its marks are the means around their 10% and 90% points. Its count includes its share of the bonds, so a formally empty shell has one too.", "Energies are from the Fermi level, and states are counted down to −12 eV, or −17 for Eu 5d, Lu 5d and S 3p. A shell may have gaps between its marks, so its centre is a mean and needn't be a level. Weight in a distant band can pull a mark far out, and the centre too.", "Densities of states are of both spins, and are converged to about 5%, except beside narrow peaks and in dips. Those at the Fermi level are averaged over about 0.1 eV, so beside a steep edge they take in its tail.", "The rest of the states lies in shells that aren't named, such as most elements' outer s, or in no orbital, as between the atoms. Most metals' empty p shells aren't projected on, so their neighbours' counts and shares take in part of that weight.", "The d shells of Eu and Lu are wide enough to take in part of the neighbours' states, so their weight in the filled states and at the Fermi level can be too high.", "r²SCAN puts Lu's filled 4f levels too high, so their centre is too shallow.", "These states are calculated without spin–orbit coupling, which would split Eu 4f and Lu 4f.", "The remaining notes are on the crystal's structure and ground state.", "r²SCAN puts Eu's filled 4f levels too high, which narrows the gap of a compound of divalent Eu or closes it, and its volume can be 5% too small.", "r²SCAN can choose the wrong magnetic order in a metal."], "caution": "The crystal's structure or ground state is in some doubt; see the notes after the results.", "structure": {"cell": {"a": 3.991, "c": 9.945}, "sites": [["Eu", "2d", "1/3", "2/3", 0.3278], ["Lu", "1a", 0, 0, 0], ["S", "1b", 0, 0, 0.5], ["S", "2d", "1/3", "2/3", 0.8525]], "relaxed_in": "r²SCAN", "starting_structure": "a calculated one from the Open Quantum Materials Database"}, "values": {"filled_shells": {"Eu 5d": {"electrons_per_atom": 1.6, "centre_eV": null, "lower_mark_eV": null, "upper_mark_eV": -0.7}, "Eu 4f": {"electrons_per_atom": 6.9, "centre_eV": -0.65, "lower_mark_eV": -0.8, "upper_mark_eV": -0.5}, "Lu 5d": {"electrons_per_atom": 2.0, "centre_eV": null, "lower_mark_eV": null, "upper_mark_eV": -0.5}, "Lu 4f": {"electrons_per_atom": 14.0, "centre_eV": -6.39, "lower_mark_eV": -6.5, "upper_mark_eV": -6.3}, "S 3p": {"electrons_per_atom": 4.6, "centre_eV": -4.91, "lower_mark_eV": -6.3, "upper_mark_eV": -4.0}}, "states_at_the_fermi_level_per_eV_per_atom": 0.3, "mean_states_per_eV_per_atom_in_ranges_from_the_fermi_level": {"−1.5 to 0 eV": 1.67, "−0.3 to 0 eV": 0.32, "0 to 0.3 eV": 0.35, "0 to 1.5 eV": 0.43}, "shares_at_the_fermi_level_percent": {"Eu 5d": 33, "Lu 5d": 31, "Eu 4f": 23, "S 3p": 8, "the rest": 5}, "states_at_the_fermi_level_per_eV_per_atom_of_its_element": {"Eu 5d": 0.29, "Eu 4f": 0.21, "Lu 5d": 0.56, "Lu 4f": 0.001, "S 3p": 0.048}}, "ground_state": {"method": "r²SCAN", "program": "our DFT code", "energy_above_hull_meV_per_atom": 6, "magnetic_order": "antiferromagnetic", "kind_of_order_is_decided_in_this_method": false}, "notes_on_the_results": {"notes": ["Part of Eu 5d lies far down, among the s bands, which pull its lower mark down to −14.3 eV, and can pull its centre too, which comes out at −5.21 eV, so neither is given as a value.", "Part of Lu 5d lies far down, among the s bands, which pull its lower mark down to −13.3 eV, and can pull its centre too, which comes out at −5.09 eV, so neither is given as a value.", "Within 1.5 eV of the Fermi level the density of states, per eV and atom and averaged over about 0.1 eV, is highest (8.11) at −0.65 eV. It stays above half of that from −0.78 to −0.53 eV. Unaveraged, it is under 0.002, as in a gap or a very light band, from about −3.44 to −1.44 eV.", "The remaining notes are on the crystal's structure and ground state.", "The magnetic order is undecided, since the lowest states are too close to rank with confidence."]}, "run_times": {"this_property": ["Our DFT code, r²SCAN single point with density of states (12 atoms, 300 k-points, 1,444-point k-mesh for the density of states, spin-polarised): 24 s on 16 vCPUs (AMD EPYC)."]}}